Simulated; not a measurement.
{"series": "Core levels after adsorption of the compounds MCl4 on bare β-Si₃N₄(10-10)", "what_changes": "the central atom M", "about": "These values are gathered from the members' own records, and the series may have further members that aren't given here. A pair of members is compared in the methods that have both. The methods disagree on it if two put it in opposite orders, each by more than any stated margin, and it's otherwise too close to tell if one is within that margin. Signs are counted likewise. A percentage is null where the mean size is within the margin. Agreement between methods doesn't show that they're right.", "quantities": [{"quantity": "shift of the named atom's line from the free molecule's, in eV", "methods_and_checks": ["Plane-wave PAW DFT in VASP 6.6.1, as the difference of total energies with and without a core hole, corrected on a surface for the hole's periodic images. Each functional takes the same structure, which r²SCAN+rVV10 in our DFT code relaxed, mostly from a learned potential's proposal. Each element's binding energies are tied to one measured line, so the functionals' agreement on their size shows little, and it's their changes between members that test them. The runs have a frozen core, and on our test molecules r²SCAN's 2p shifts of Al, Si, P and S were on average 6 to 7% larger than all-electron PySCF's, by up to 0.6 eV, and some metals' were off by as large a share or more. A small shift whose initial- and final-state parts nearly cancel can be off by a larger one. A member with unlike atoms of an element gives the sort that its note names. Unless the quantity names an element, that atom can be of another element from one member to the next, as the one that binds comes first. Outside metals each face has its own zero, its vacuum level, so a change of binding energy between faces includes that of their potentials, and spectra wouldn't show it as it stands. Members can differ in their site and coverage, and their own records have the known errors."], "members": [{"member": "SiCl4", "note": "2p3/2 of Si in SiCl4, bonded to 4 Cl; counted from free SiCl4's Si bonded to 4 Cl; its own record has a doubt; its sort is unchecked against measurements. Its energy was slow to settle, probably as electrons drifted into a level that the hole pulls down, so every functional's value may include some or all of that transfer.", "HSE06": 0.06, "PBEsol": -0.11}, {"member": "HfCl4", "note": "4f7/2 of Hf in HfCl4, bonded to 4 Cl, and to 2 N of the surface; counted from free HfCl4's Hf bonded to 4 Cl; its own record has a doubt; its sort is unchecked against measurements. Its energy was slow to settle, probably as electrons drifted into a level that the hole pulls down, so every functional's value may include some or all of that transfer. Its values, but for PBEsol's, are from a second start, which stops sooner, with less transfer of electrons, and where a transfer is real the first may be the better.", "HSE06": -0.1, "PBEsol": -0.25}]}, {"quantity": "Cl 2p3/2 binding energy from the clean face's vacuum level, in eV", "methods_and_checks": ["Plane-wave PAW DFT in VASP 6.6.1, as the difference of total energies with and without a core hole, corrected on a surface for the hole's periodic images. Each functional takes the same structure, which r²SCAN+rVV10 in our DFT code relaxed, mostly from a learned potential's proposal. Each element's binding energies are tied to one measured line, so the functionals' agreement on their size shows little, and it's their changes between members that test them. The runs have a frozen core, and on our test molecules r²SCAN's 2p shifts of Al, Si, P and S were on average 6 to 7% larger than all-electron PySCF's, by up to 0.6 eV, and some metals' were off by as large a share or more. A small shift whose initial- and final-state parts nearly cancel can be off by a larger one. A member with unlike atoms of an element gives the sort that its note names. Unless the quantity names an element, that atom can be of another element from one member to the next, as the one that binds comes first. Outside metals each face has its own zero, its vacuum level, so a change of binding energy between faces includes that of their potentials, and spectra wouldn't show it as it stands. Members can differ in their site and coverage, and their own records have the known errors."], "members": [{"member": "SiCl4", "note": "2p3/2 of Cl in SiCl4, bonded to Si, and to Si of the surface; its sort is unchecked against measurements", "r²SCAN": 207.33, "HSE06": 207.34, "PBEsol": 207.2}, {"member": "HfCl4", "note": "2p3/2 of Cl in HfCl4, bonded to Hf, and to Si of the surface; its own record has a doubt; its sort is unchecked against measurements", "r²SCAN": 206.21, "HSE06": 206.24, "PBEsol": 206.18}], "agreement": {"margin": 0.1, "all methods": {"on_each_member's_sign": {"agree": 2, "disagree": 0}, "on_each_pair's_order": {"agree": 1, "disagree": 0}}, "HSE06 against r²SCAN": {"on_each_member's_sign": {"agree": 2, "disagree": 0}, "on_each_pair's_order": {"agree": 1, "disagree": 0}, "mean_difference": 0.02, "mean_absolute_difference_as_percent_of_the_mean_size": 0.0, "mean_absolute_difference_in_changes_between_members_as_percent_of_their_mean_size": 1.8}, "PBEsol against r²SCAN": {"on_each_member's_sign": {"agree": 2, "disagree": 0}, "on_each_pair's_order": {"agree": 1, "disagree": 0}, "mean_difference": -0.08, "mean_absolute_difference_as_percent_of_the_mean_size": 0.0, "mean_absolute_difference_in_changes_between_members_as_percent_of_their_mean_size": 8.9}}}, {"quantity": "shift from the substrate's own line, of a surface atom that the species has changed, in eV", "methods_and_checks": ["Plane-wave PAW DFT in VASP 6.6.1, as the difference of total energies with and without a core hole, corrected on a surface for the hole's periodic images. Each functional takes the same structure, which r²SCAN+rVV10 in our DFT code relaxed, mostly from a learned potential's proposal. Each element's binding energies are tied to one measured line, so the functionals' agreement on their size shows little, and it's their changes between members that test them. The runs have a frozen core, and on our test molecules r²SCAN's 2p shifts of Al, Si, P and S were on average 6 to 7% larger than all-electron PySCF's, by up to 0.6 eV, and some metals' were off by as large a share or more. A small shift whose initial- and final-state parts nearly cancel can be off by a larger one. A member with unlike atoms of an element gives the sort that its note names. Unless the quantity names an element, that atom can be of another element from one member to the next, as the one that binds comes first. Outside metals each face has its own zero, its vacuum level, so a change of binding energy between faces includes that of their potentials, and spectra wouldn't show it as it stands. Members can differ in their site and coverage, and their own records have the known errors."], "members": [{"member": "SiCl4", "note": "2p3/2 of surface Si bonded to 3 N, and to Cl of the species; its sort is unchecked against measurements", "r²SCAN": 0.9, "HSE06": 0.98, "PBEsol": 0.85}, {"member": "HfCl4", "note": "1s of surface N bonded to 3 Si, and to Hf of the species; its own record has a doubt; its sort is unchecked against measurements", "r²SCAN": 0.96, "HSE06": 1.04, "PBEsol": 0.92}], "agreement": {"margin": 0.1, "all methods": {"on_each_member's_sign": {"agree": 2, "disagree": 0}, "on_each_pair's_order": {"agree": 0, "disagree": 0, "too_close_to_tell": 1}}, "HSE06 against r²SCAN": {"on_each_member's_sign": {"agree": 2, "disagree": 0}, "on_each_pair's_order": {"agree": 0, "disagree": 0, "too_close_to_tell": 1}, "mean_difference": 0.08, "mean_absolute_difference_as_percent_of_the_mean_size": 8.6, "mean_absolute_difference_in_changes_between_members_as_percent_of_their_mean_size": null}, "PBEsol against r²SCAN": {"on_each_member's_sign": {"agree": 2, "disagree": 0}, "on_each_pair's_order": {"agree": 0, "disagree": 0, "too_close_to_tell": 1}, "mean_difference": -0.045, "mean_absolute_difference_as_percent_of_the_mean_size": 4.8, "mean_absolute_difference_in_changes_between_members_as_percent_of_their_mean_size": null}}}]}